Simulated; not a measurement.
{"formula": "Cs2CaMgAs2", "space_group": "Ibam", "property": "refractive index and optical absorption", "method": {"name": "r²SCAN+rVV10 by independent particles, moved to HSE06's gap, without excitons, local fields, phonons or spin–orbit coupling", "program": "dft", "known_error": "In our tests on 54 crystals with direct gaps over 1.2 eV, it missed the refractive index measured below the gap by 3% on average, while Abbe numbers were about a quarter too high, and absorption near the edge was often only half the measured."}, "notes": ["The onsets share the error of HSE06's gap. In our tests on 150 semiconductors to which it gave 1 to 4 eV, HSE06 missed the measured gap by 0.3 eV on average, and was up to about 1 eV too narrow in ionic ones.", "The remaining notes are on the crystal's structure and ground state.", "The gap in r²SCAN+rVV10 is typically 20 to 30% too narrow, by our tests."], "values": {"refractive_index_at_long_wavelengths": 2.47, "electronic_permittivity": 6.09, "refractive_index_at_589_nm": 2.77, "refractive_index_at_589_nm_by_polarisation": {"along a": 2.79, "along b": 2.72, "along c": 2.8}, "birefringence_at_long_wavelengths": 0.036, "birefringence_at_589_nm": 0.075, "abbe_number": null, "onset_of_direct_absorption_at_1_per_μm_eV": 2.46, "onset_above_band_gap_eV": 0.41, "onset_of_direct_absorption_at_10_per_μm_eV": 2.9, "direct_absorption_at_589_nm_per_μm": 0, "efficiency_of_an_ideal_solar_cell_0.5_μm_thick_by_direct_absorption_percent": 11.2}, "structure": {"cell": {"a": 6.944, "b": 16.52, "c": 6.935}, "sites": [["Cs", "8j", 0.2393, 0.3165, 0], ["Ca", "4a", 0, 0, 0.25], ["Mg", "4b", 0.5, 0, 0.25], ["As", "8j", 0.2305, 0.5862, 0]], "relaxed_in": "r²SCAN+rVV10", "starting_structure": "a calculated one from the Alexandria database"}, "ground_state": {"method": "r²SCAN+rVV10", "program": "dft", "energy_above_hull_meV_per_atom": 11, "magnetic_order": "none"}, "notes_on_the_results": {"notes": ["Every transition is moved up by 0.43 eV, which makes the least direct gap 2.30 eV, as in HSE06. The band gap in HSE06 is 2.06 eV, and without phonons nothing is absorbed between the two.", "The transition across r²SCAN+rVV10's least direct gap, at Γ, is forbidden or nearly so: its Kane energy 2|p|²/m is under 0.01 eV. The first transition at that point whose mean Kane energy is 1 eV or more lies 0.25 eV higher.", "Some polarisation reaches 1 per μm at 2.40 eV, and at 2.70 eV all of them do, a spread of 0.30 eV. By axis, it is first reached at 2.48 eV along a, 2.70 eV along b and 2.40 eV along c.", "Up to 9 eV, the mean ε₂, smoothed by 0.1 eV, has a peak of 12 at 4.1 eV.", "The mean index rises by 0.3767 from 656 to 486 nm, for an Abbe number of 4.7, which doesn't count, since the crystal absorbs at or near those wavelengths.", "Sunlight (AM1.5G) offers 13.4 mA/cm² above the band gap of 2.06 eV, of which a film 500 nm thick on a mirror, with no reflection at its front, absorbs 7.0 by direct transitions. With only the radiative loss of a perfect absorber with that gap, a film's efficiency would be 11.2%."]}, "run_times": {"this_property": ["HSE06 single point with band energies (12 atoms, 32 k-points, bands at 5 k-points): 29 s on 16 vCPUs (Intel Xeon).", "r²SCAN+rVV10 single point with independent-particle optics (12 atoms, 48 k-points, 147 bands, k·p interpolation between the k-points): 2.1 min on 4 vCPUs (Intel Xeon).", "r²SCAN+rVV10 single point with independent-particle optics (12 atoms, 48 k-points, 1 k-point for the optics, 34 empty bands): 61 s on 4 vCPUs (Intel Xeon).", "Together these used 20 vCPU-minutes."]}}